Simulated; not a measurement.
{"formula": "LiY(BH4)4", "space_group": "P-42m", "property": "phonon spectrum", "method": {"name": "harmonic phonons by finite displacements in r²SCAN+rVV10", "program": "Our DFT code for the forces and phonopy 4.13 for the interpolation, with our own scripts for the force constants and sums", "known_error": "In our tests of r²SCAN, 11 of 136 crystals with a measured structure had an imaginary mode, and in 7 crystals whose lowest mode was at 20i to 73i cm⁻¹, VASP's lay within 9 cm⁻¹ of it."}, "notes": ["The force constants are from frozen waves at 7 distinct wavevectors, on a superlattice that is at least 16 Å across.", "The LO–TO splitting is from Born charges and ε∞ found by perturbation theory in our DFT code with r²SCAN.", "The zone's boundary is listed only where a wave doubles the cell.", "The dispersion's lines are in the reciprocal axes of the conventional cell, and run from Γ up to the wave that doubles the primitive cell. A point with * is interpolated, which is least sure for the lowest branches, and can make a real mode imaginary. At ζ = 0 the longitudinal modes have their shift for that direction.", "A negative frequency is an imaginary one.", "The remaining notes are on the crystal's structure and ground state.", "The gap in r²SCAN+rVV10 is typically 20 to 30% too narrow, by our tests."], "caution": "Some of these results are doubtful; see the notes after them.", "structure": {"cell": {"a": 6.128, "c": 5.538}, "sites": [["Li", "1a", 0, 0, 0], ["Y", "1d", 0.5, 0.5, 0], ["B", "4n", 0.2517, 0.2517, 0.2197], ["H", "4n", 0.131, 0.131, 0.3258], ["H", "4n", 0.2344, 0.2344, 0.9974], ["H", "8o", 0.2131, 0.4442, 0.2664]], "relaxed_in": "r²SCAN+rVV10", "starting_structure": "a calculated one from the Materials Project"}, "values": {"has_imaginary_modes": true, "most_imaginary_frequency_cm-1": -125, "most_imaginary_at": "A", "highest_frequency_cm-1": 2590, "optical_frequencies_at_gamma_cm-1": [36, 83, 83, 119, 178, 180, 180, 217, 217, 217, 224, 227, 244, 301, 301, 426, 427, 427, 458, 474, 475, 475, 512, 558, 558, 582, 611, 1065, 1070, 1071, 1071, 1115, 1115, 1116, 1131, 1198, 1204, 1204, 1233, 1237, 1251, 1251, 1265, 1352, 1352, 1362, 1371, 2269, 2269, 2276, 2276, 2330, 2330, 2336, 2340, 2344, 2355, 2355, 2366, 2566, 2566, 2578, 2587], "frequencies_at_zone_boundary_cm-1": {"A": [-125, 57, 57, 63, 77, 77, 83, 122, 181, 205, 205, 208, 224, 224, 256, 277, 308, 308, 431, 431, 443, 447, 470, 489, 489, 495, 562, 562, 591, 599, 1065, 1070, 1072, 1072, 1107, 1119, 1119, 1128, 1201, 1206, 1206, 1234, 1235, 1255, 1255, 1258, 1353, 1353, 1365, 1366, 2270, 2270, 2272, 2275, 2329, 2329, 2331, 2344, 2349, 2352, 2367, 2367, 2566, 2566, 2578, 2590], "R": [-11, 55, 71, 78, 92, 97, 131, 145, 169, 169, 190, 194, 205, 236, 252, 271, 300, 308, 424, 437, 454, 460, 467, 473, 487, 502, 567, 573, 589, 589, 1066, 1071, 1071, 1072, 1109, 1118, 1118, 1128, 1193, 1211, 1212, 1230, 1239, 1251, 1256, 1260, 1353, 1354, 1365, 1366, 2270, 2272, 2273, 2278, 2328, 2332, 2332, 2343, 2349, 2357, 2362, 2364, 2566, 2569, 2578, 2588], "Z": [17, 17, 66, 89, 118, 131, 131, 140, 169, 169, 190, 199, 199, 203, 269, 269, 299, 299, 422, 422, 446, 470, 476, 481, 481, 497, 557, 557, 595, 599, 1065, 1072, 1072, 1072, 1114, 1114, 1114, 1134, 1202, 1202, 1205, 1235, 1239, 1253, 1253, 1258, 1352, 1352, 1365, 1367, 2270, 2270, 2277, 2289, 2327, 2327, 2334, 2342, 2350, 2358, 2358, 2360, 2566, 2566, 2579, 2587], "X": [40, 47, 86, 89, 96, 141, 143, 145, 148, 163, 194, 199, 212, 231, 241, 247, 297, 332, 414, 430, 460, 466, 476, 476, 484, 505, 564, 572, 580, 598, 1067, 1070, 1070, 1073, 1111, 1117, 1119, 1127, 1193, 1207, 1220, 1232, 1234, 1252, 1253, 1264, 1350, 1361, 1364, 1369, 2270, 2272, 2273, 2274, 2329, 2337, 2337, 2339, 2343, 2359, 2364, 2364, 2565, 2572, 2579, 2587], "M": [53, 65, 65, 73, 107, 107, 111, 128, 164, 187, 187, 197, 227, 227, 241, 254, 313, 313, 435, 435, 444, 451, 467, 489, 494, 494, 557, 557, 591, 600, 1066, 1067, 1072, 1072, 1108, 1118, 1118, 1127, 1205, 1205, 1208, 1233, 1233, 1255, 1255, 1261, 1353, 1353, 1367, 1369, 2270, 2270, 2273, 2274, 2331, 2331, 2338, 2338, 2345, 2358, 2365, 2365, 2566, 2566, 2583, 2588]}, "dispersion_cm-1": {"(ζ, 0, 0)": {"ζ = 0": [0, 0, 0, 36, 83, 83, 119, 178, 180, 188, 217, 217, 217, 224, 227, 244, 301, 332, 426, 427, 458, 467, 474, 475, 477, 512, 558, 560, 582, 611, 1065, 1070, 1071, 1072, 1115, 1115, 1116, 1131, 1198, 1204, 1214, 1233, 1237, 1251, 1252, 1265, 1352, 1359, 1362, 1371, 2269, 2270, 2276, 2276, 2330, 2334, 2336, 2340, 2344, 2355, 2363, 2366, 2566, 2572, 2578, 2587], "ζ = 1/8*": [-6, 24, 33, 44, 84, 89, 121, 173, 177, 187, 211, 214, 219, 228, 230, 244, 300, 332, 423, 429, 458, 467, 475, 475, 478, 511, 559, 562, 581, 610, 1065, 1070, 1071, 1072, 1114, 1115, 1117, 1130, 1197, 1204, 1215, 1233, 1237, 1251, 1252, 1265, 1352, 1359, 1362, 1371, 2269, 2270, 2275, 2276, 2330, 2334, 2336, 2340, 2343, 2356, 2362, 2366, 2566, 2572, 2578, 2587], "ζ = 1/4*": [11, 43, 62, 62, 86, 105, 129, 163, 168, 182, 204, 206, 217, 230, 238, 243, 299, 332, 418, 430, 459, 467, 475, 476, 480, 509, 561, 565, 581, 606, 1066, 1070, 1071, 1072, 1112, 1115, 1118, 1129, 1195, 1206, 1216, 1233, 1235, 1251, 1253, 1265, 1351, 1359, 1363, 1371, 2269, 2270, 2275, 2275, 2329, 2335, 2337, 2340, 2343, 2357, 2362, 2366, 2566, 2572, 2578, 2587], "ζ = 1/2": [40, 47, 86, 89, 96, 141, 143, 145, 148, 163, 194, 199, 212, 231, 241, 247, 297, 332, 414, 430, 460, 466, 476, 476, 484, 505, 564, 572, 580, 598, 1067, 1070, 1070, 1073, 1111, 1117, 1119, 1127, 1193, 1207, 1220, 1232, 1234, 1252, 1253, 1264, 1350, 1361, 1364, 1369, 2270, 2272, 2273, 2274, 2329, 2337, 2337, 2339, 2343, 2359, 2364, 2364, 2565, 2572, 2579, 2587]}, "(ζ, ζ, 0)": {"ζ = 0": [0, 0, 0, 36, 83, 83, 119, 178, 180, 188, 217, 217, 217, 224, 227, 244, 301, 332, 426, 427, 458, 467, 474, 475, 477, 512, 558, 560, 582, 611, 1065, 1070, 1071, 1072, 1115, 1115, 1116, 1131, 1198, 1204, 1214, 1233, 1237, 1251, 1252, 1265, 1352, 1359, 1362, 1371, 2269, 2270, 2276, 2276, 2330, 2334, 2336, 2340, 2344, 2355, 2363, 2366, 2566, 2572, 2578, 2587], "ζ = 1/4*": [36, 42, 75, 78, 89, 103, 138, 147, 166, 172, 199, 203, 223, 226, 240, 246, 308, 323, 422, 430, 457, 465, 470, 478, 485, 505, 557, 567, 584, 603, 1066, 1069, 1072, 1072, 1111, 1116, 1119, 1128, 1197, 1204, 1217, 1233, 1234, 1252, 1254, 1264, 1353, 1354, 1367, 1369, 2270, 2271, 2274, 2275, 2331, 2332, 2339, 2341, 2342, 2358, 2364, 2365, 2566, 2569, 2580, 2587], "ζ = 1/2": [53, 65, 65, 73, 107, 107, 111, 128, 164, 187, 187, 197, 227, 227, 241, 254, 313, 313, 435, 435, 444, 451, 467, 489, 494, 494, 557, 557, 591, 600, 1066, 1067, 1072, 1072, 1108, 1118, 1118, 1127, 1205, 1205, 1208, 1233, 1233, 1255, 1255, 1261, 1353, 1353, 1367, 1369, 2270, 2270, 2273, 2274, 2331, 2331, 2338, 2338, 2345, 2358, 2365, 2365, 2566, 2566, 2583, 2588]}, "(0, 0, ζ)": {"ζ = 0": [0, 0, 0, 36, 83, 83, 120, 178, 180, 180, 217, 217, 217, 224, 227, 266, 301, 301, 427, 427, 443, 458, 474, 475, 475, 512, 558, 558, 582, 611, 1065, 1070, 1071, 1071, 1115, 1115, 1116, 1132, 1204, 1204, 1204, 1233, 1237, 1251, 1251, 1265, 1352, 1352, 1362, 1371, 2269, 2269, 2276, 2290, 2330, 2330, 2337, 2340, 2344, 2355, 2355, 2366, 2566, 2566, 2579, 2587], "ζ = 5/24*": [-11, -11, 39, 60, 100, 100, 126, 153, 178, 178, 208, 211, 211, 212, 251, 268, 299, 299, 426, 426, 444, 463, 473, 477, 477, 508, 558, 558, 585, 608, 1065, 1071, 1072, 1072, 1114, 1114, 1115, 1133, 1203, 1203, 1204, 1235, 1236, 1252, 1252, 1263, 1352, 1352, 1362, 1371, 2270, 2270, 2276, 2290, 2329, 2329, 2335, 2342, 2346, 2356, 2356, 2364, 2566, 2566, 2579, 2587], "ζ = 1/4*": [-10, -10, 46, 67, 105, 105, 128, 145, 177, 177, 204, 209, 209, 210, 256, 269, 299, 299, 425, 425, 445, 465, 472, 478, 478, 507, 557, 557, 586, 607, 1065, 1071, 1072, 1072, 1114, 1114, 1115, 1133, 1203, 1203, 1204, 1236, 1236, 1252, 1252, 1262, 1352, 1352, 1362, 1371, 2270, 2270, 2276, 2290, 2329, 2329, 2335, 2342, 2346, 2356, 2356, 2363, 2566, 2566, 2579, 2587], "ζ = 1/2": [17, 17, 66, 89, 118, 131, 131, 140, 169, 169, 190, 199, 199, 203, 269, 269, 299, 299, 422, 422, 446, 470, 476, 481, 481, 497, 557, 557, 595, 599, 1065, 1072, 1072, 1072, 1114, 1114, 1114, 1134, 1202, 1202, 1205, 1235, 1239, 1253, 1253, 1258, 1352, 1352, 1365, 1367, 2270, 2270, 2277, 2289, 2327, 2327, 2334, 2342, 2350, 2358, 2358, 2360, 2566, 2566, 2579, 2587]}}, "density_of_states": {"bin_width_cm-1": 200, "percent_of_modes": [16, 10, 18, 1, 0, 13, 17, 0, 0, 0, 0, 18, 6], "percent_imaginary": 0.4}, "mean_frequency_cm-1": null, "zero_point_energy_meV_per_atom": null, "vibrational_entropy_J_per_K_mol_atoms": null, "isochoric_heat_capacity_J_per_K_mol_atoms": null}, "ground_state": {"method": "r²SCAN+rVV10", "program": "our DFT code", "energy_above_hull_meV_per_atom": 15, "magnetic_order": "none"}, "notes_on_the_results": {"notes": ["There are imaginary modes at 2 of the 7 wavevectors that were calculated. The lowest calculated mode is 125i cm⁻¹ at A. It has 100% of its kinetic energy on H. H moves furthest. So the crystal would distort at 0 K, unless zero-point motion prevents it. Heat can make such a structure stable, which harmonic phonons can't show.", "The optical frequencies at Γ are without the shift of the longitudinal modes, which takes none above the highest.", "The sums over the modes don't count as values, since they need every mode to be real. With every imaginary mode, which is 0.4% of all, taken as a real one of the same size, the sums over the zone give a mean frequency of 1079 cm⁻¹, a zero-point energy of 200.7 meV per atom, and at 298 K an entropy of 11.3 and a heat capacity of 10.0 J/(K·mol of atoms). The lowest gap in the spectrum runs from 277 to 297 cm⁻¹.", "The remaining notes are on the crystal's structure and ground state.", "The crystal's relaxation began in space group P-42c with 44 atoms in the primitive cell, and ended within 0.03 Å of the higher symmetry of space group P-42m."]}, "run_times": {"this_property": ["Our DFT code, r²SCAN+rVV10 single point (22 atoms, 4×4×4 k-mesh): 13 s on 4 vCPUs (AMD EPYC).", "Our DFT code, r²SCAN+rVV10 single point, 124 runs: from 3 s (22 atoms, 4×4×4 k-mesh) to 19 s (88 atoms, 16 k-points) on 16 vCPUs (AMD EPYC), summing to 21 min.", "Our DFT code, r²SCAN DFPT permittivity and Born charges with their ground state (22 atoms, 48 k-points, further k-points of its own for the field's response): 8 s on 16 vCPUs (AMD EPYC).", "phonopy, phonon spectrum and thermal properties from given force constants (22 atoms): 7 s on 4 vCPUs (Intel Xeon).", "phonopy, phonon density of states from given force constants (22 atoms): 3 s on 4 vCPUs (AMD EPYC).", "phonopy, phonon dispersion from given force constants (22 atoms): 2 s on 4 vCPUs (Intel Xeon).", "Together these used 5.8 vCPU-hours."]}}